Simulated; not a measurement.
{"formula": "AlTaO4", "space_group": "Pbcn", "property": "point defect", "of": {"defect": "W on Ta's site"}, "method": {"name": "DD-RSH-CAM supercell at one k-point, with the atoms held where r²SCAN left them after a search in PBEsol, and corrected for its size", "program": "VASP 6.6.1, with our DFT code for the band gap and the permittivities, and pydefect 0.10.1 for the correction", "known_error": "Seventeen donors' levels were 0.19 eV from measured ones on average, but the six deeper than 0.1 eV were 0.4 off and the worst 1.7."}, "notes": ["Charges from +1 to −3 were calculated, in a supercell of 96 atoms whose images lie 9.5 Å apart. There, at one mean-value k-point, away from Γ, VASP relaxed 19 defect structures with PBEsol, and then, with r²SCAN, the best at each charge that the defect held. A relaxation stops, often at its first step in the second functional, once it is predicted to gain under 4 meV more in the first or 8 meV in the second, and that gain is counted. One that runs out of steps may have up to 50 meV left. The size correction (after Kumagai and Oba) uses a static permittivity of 17 to 46 by axis.", "Where W has a partly filled d or f shell, its levels are less sure, since its structures and spins are r²SCAN's, and a hybrid too can misplace such a shell.", "Each charge's spin was chosen in PBEsol, at a k-point that splits degenerate levels, so a higher one may be the true one. Only the nearest neighbours are listed, so longer bonds may be left out.", "The remaining notes are on the crystal's structure and ground state.", "In a wide-gap oxide of Ti, V, Nb, Ta, Mo or W, the gap in r²SCAN is typically 0 to 15% below the measured edge of absorption, by our tests."], "caution": "Some of these results are doubtful; see the notes after them.", "values": {"host_band_gap_eV": 6.17, "stable_charges": [1, 0, -1, -2], "transition_levels": [{"charges": "+1/0", "above_valence_band_eV": 3.82, "below_conduction_band_eV": 2.35}, {"charges": "0/-1", "above_valence_band_eV": 4.33, "below_conduction_band_eV": 1.84}, {"charges": "-1/-2", "above_valence_band_eV": 5.4, "below_conduction_band_eV": 0.77}]}, "structure": {"cell": {"a": 4.473, "b": 11.286, "c": 4.759}, "sites": [["Al", "4c", 0, 0.0651, 0.25], ["Ta", "4c", 0, 0.3319, 0.25], ["O", "8d", 0.2261, 0.1873, 0.081], ["O", "8d", 0.2329, 0.0573, 0.5771]], "relaxed_in": "r²SCAN", "starting_structure": "a measured one from the Crystallography Open Database"}, "ground_state": {"method": "r²SCAN", "program": "our DFT code", "energy_above_hull_meV_per_atom": 0, "magnetic_order": "none"}, "notes_on_the_results": {"notes": ["VASP then ran DD-RSH-CAM on five of the defect's structures and on the perfect cell, with the atoms held. Those are the states that were stable in r²SCAN or might become so, and the hybrid hasn't tested any other charge. The valence-band top is the perfect cell's highest level, moved by r²SCAN's step from its k-point to the true top, and the gap of 6.2 eV is DD-RSH-CAM's by our DFT code. These values leave out spin–orbit coupling, which narrows the ground state's gap by 0.02 eV. DD-RSH-CAM's share of exact exchange falls from 100% at short range to 22% at long range, which is the inverse of the crystal's electronic permittivity, and is half way between at 0.3 Å. Where a band edge is made of d levels whose shell isn't full, DD-RSH-CAM's gap can be far too wide: by 1 to 3 eV in the monoxides from MnO to NiO (Liu et al., 2020, J. Phys.: Condens. Matter 32, 015502). In our tests it is 0.7 eV too wide in TiO₂, whose shell is empty, and in LiCoO₂, whose cobalt has no moment, it is 6.5 eV where HSE06 gives 4.2.", "As the Fermi level rises through the gap, the defect's charge goes from +1 to 0, then −1, then −2. (+1/0) lies 3.82 eV above the valence-band top and 2.35 eV below the conduction-band bottom. (0/−1) lies 4.33 eV above the valence-band top and 1.84 eV below the conduction-band bottom. (−1/−2) lies 5.40 eV above the valence-band top and 0.77 eV below the conduction-band bottom.", "Counting from the valence-band top, the study from r²SCAN's energies, in HSE06's gap of 5.0 eV, has (+1/0) at 3.59 eV; (0/−1) at 4.02 eV; (−1/−2) at 4.63 eV. That puts (+1/0) 1.36 eV, (0/−1) 0.94 eV and (−1/−2) 0.32 eV below HSE06's conduction-band bottom.", "At a charge of +1, it has 6 O at 1.86 to 2.01 Å, where Ta had 6 O at 1.91 to 2.08 Å. At a charge of 0, with one unpaired electron and 92% of the atoms' spin on one W, it has 6 O at 1.93 to 2.05 Å, where Ta had 6 O at 1.91 to 2.08 Å. At a charge of −1, with two unpaired electrons and 93% of the atoms' spin on one W, it has 6 O at 1.97 to 2.09 Å, where Ta had 6 O at 1.91 to 2.08 Å. At a charge of −2, with three unpaired electrons and 85% of the atoms' spin on one W, it has 6 O at 2.03 to 2.09 Å, where Ta had 6 O at 1.91 to 2.08 Å.", "In DD-RSH-CAM some of the charge is in a band at a charge of −3, so that state is left out.", "At a charge of −2, DD-RSH-CAM leaves a force of 1.3 eV/Å, net of any in the perfect cell, on an atom, so that state might gain up to some tenths of an eV by relaxing.", "In the study in r²SCAN, the last electron at a charge of −2 is bound hardly more deeply, if at all, than one that traps itself in the perfect crystal, which gains 0.25 eV with its self-interaction avoided. So it may belong or pass to the host, and that charge may not be stable."]}, "run_times": {"this_property": ["Our DFT code, r²SCAN DFPT permittivity and Born charges with their ground state (24 atoms, 40 k-points, further k-points of its own for the field's response): 11 s on 16 vCPUs (AMD EPYC).", "Our DFT code, RPA@r²SCAN dielectric matrix at one q-point with its ground state (24 atoms, 4 k-points, 1,002 empty bands, 150 eV screening cutoff): 25 s on 16 vCPUs (AMD EPYC).", "Our DFT code, DD-RSH-CAM single point (24 atoms, 30 k-points): 66 s on 16 vCPUs (AMD EPYC).", "Our DFT code, DD-RSH-CAM's screened stand-in single point with band energies (24 atoms, 30 k-points, bands at 3 k-points): 82 s on 16 vCPUs (AMD EPYC).", "Our DFT code, r²SCAN single point (24 atoms, 40 k-points): 12 s on 4 vCPUs (Intel Xeon Platinum 8259CL).", "Our DFT code, HSE06 single point with band energies (24 atoms, 30 k-points, bands at 3 k-points): 61 s on 16 vCPUs (AMD EPYC).", "Our DFT code, r²SCAN single point with band energies (24 atoms, 108 k-points, bands at 4 k-points): 14 s on 4 vCPUs (AMD EPYC).", "Our DFT code, r²SCAN DFPT Γ-point phonons, permittivity and Born charges with their ground state (24 atoms, 40 k-points, further k-points of its own for the field's response): 39 s on 16 vCPUs (AMD EPYC).", "pydefect, finite-size charge corrections, 25 runs: 2 to 4 s each on 4 vCPUs, summing to 70 s.", "Its runs, timed or not, include those on the perfect crystal, and the semilocal search for the defect's structures."]}}